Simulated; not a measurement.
{"step": "CH3CH2CH2C* → CH3CH2CHC* + H*", "face": "NiSi(010)", "about": "Part of a network of reactions for the thermal atomic layer deposition of NiSi on itself. The slab was cut from the crystal at rev-vdW-DF2's lattice (a = 5.156, b = 3.364, c = 5.600 Å), and is 6.7 Å thick, with its lowest 40% of atoms held and Ni and Si outermost. In rev-vdW-DF2 its surface energy is 16% above that of the lowest face that was tried, (111), at chemical potentials midway between those of the film's equilibria with its two neighbouring solids. In rev-vdW-DF2's tests of this slab with Cl, CO and an adatom, a finer k-mesh than the energies' moved an energy of adsorption by up to 0.01 eV (0.9%), a wider cell (where the site was the same) by 0.05 eV (3.9%), and more held layers by 0.03 eV (2.3%), where the percentages are of those energies' mean size. Large adsorbates in the wide cell also shift the top atoms sideways, by up to 0.5 Å, which those tests don't cover. ", "method": "Plane-wave PAW DFT in our DFT code. rev-vdW-DF2 made the structures and vibrations, from starts that learned potentials proposed, and r²SCAN+rVV10, optB88-vdW and RPBE are single points on those structures. optB88-vdW is close kin to rev-vdW-DF2, so their agreement shows little, and RPBE has no dispersion, so it binds large fragments too weakly. A star marks what is adsorbed. Each fragment is alone in its cell on a clean face, where a film that grows is crowded and rough. Energies are electronic, with no zero-point energy unless they say so. The slab is Ni40Si40, with its lowest 32 atoms held, in a cell of 1.16 nm² by 25 Å, with a dipole correction. Its k-mesh is 2×2 shifted for structures and 3×3 shifted for energies, which are extrapolated from a Gaussian smearing of 0.2 eV. Each energy had a search for lower electronic states. rev-vdW-DF2's also tested for a magnet, and the other methods have spin only where it found one. Wavenumbers are with the slab held still, so by the reduced mass the stretch of a bond to one of its atoms is too low, by up to about half where that atom is much the lighter. Reactants and products are each at their lowest found, and apart, from runs that aren't among those timed here. Atoms count as bonded within 1.22 times the sum of their covalent radii plus 0.1 Å, and hollows of different stacking aren't told apart.", "search": "The learned potential PET-MAD began 18 scans and 40 guesses with the bonds half made, and refined the lowest, which it also tried at 24 other places. Another learned potential climbed from 32 copies of the lowest tops. DFT tried 3 of the lowest paths, and a lower one may exist. Moves between sites and conformers are taken to be faster than the step. One calculator jumped between all these structures, which is the likely cause of any warning on its trajectory's energy.", "known_errors": ["Against 15 barriers of small molecules on Ru, Rh, Ir and NiAl, derived from measurements (three are those of functionals that match molecular beams, one of them RPBE), the mean absolute error was 0.41 eV (46% of the mean size) in rev-vdW-DF2, 0.50 (55%) in r²SCAN+rVV10, 0.35 (39%) in optB88-vdW and 0.16 (18%) in RPBE. On average rev-vdW-DF2 put the 7 from the gas 0.56 eV (77%) too low, the 5 splittings on the surface 0.29 eV (31%) too low and the 3 recombinations 0.28 eV (22%) too high. In rev-vdW-DF2, 29 differences between them of over 0.2 eV (0.87 on average) were 58% off, and 86% had the right sign. So rev-vdW-DF2 missed our pass mark (0.2 eV and 25%, with differences under 50% off and 85% right in sign). RPBE met it. Trends between faces are barely tested. No measured case had a halogen, a precursor or a large ligand, or was on Mo or a silicide.", "A random 162 steps were searched again on PET-MAD alone, about three times as hard and from another seed. In rev-vdW-DF2 its top was over 0.1 eV lower (about 14% of a typical barrier) in 24, and that much higher in 11. Only 10 of the lower ones were converged saddles that lead to the products, and those were at most 0.5 eV lower.", "As a test of the program alone, VASP made r²SCAN+rVV10 single points on the same structures for 1099 steps of smaller fragments without spin. Its barriers differed from our DFT code's by a mean 0.004 eV (0.6% of their mean size), and by at most 0.03."], "outcome": "The top is a saddle that was converged on DFT's forces, with a negative curvature along its mode. DFT relaxations from its two sides gave the structures before and after it. Those could stop at 0.05 eV/Å, so either may be a shelf and no true minimum.", "top_above_the_reactants_eV": {"rev-vdW-DF2": 0.57, "r²SCAN+rVV10": 0.57, "optB88-vdW": 0.66, "RPBE": 0.7, "range": "0.13 eV, 21% of their mean size (0.09 eV without RPBE)"}, "reaction_energy_eV": {"rev-vdW-DF2": -0.2, "r²SCAN+rVV10": -0.34, "optB88-vdW": -0.18, "RPBE": -0.06, "range": "0.28 eV, 144% of their mean size (0.16 eV without RPBE)", "signs": "agree"}, "rates": {"about": "By transition-state theory, at kT/h over the highest in free energy of the top and the two sides, with no tunnelling, diffusion or count of equivalent paths. Where two fragments meet, a constant is per site, and is to be multiplied by both coverages. The adsorbate's atoms vibrate harmonically on a rigid slab, with imaginary modes and those under 50 cm⁻¹ raised to that, which understates the entropy of what is loosely bound.", "°C": [200, 300, 400], "forward": {"rev-vdW-DF2_zero_point_change_to_the_top_eV": -0.15, "rev-vdW-DF2_prefactor_over_the_top_at_300_°C_per_s": "3.6e+12", "log10_rate_constant_per_s": {"rev-vdW-DF2": [8.0, 8.9, 9.5], "r²SCAN+rVV10": [8.1, 8.9, 9.5], "optB88-vdW": [7.1, 8.1, 8.8], "RPBE": [6.7, 7.7, 8.5], "range": [1.4, 1.2, 1.0], "range_without_RPBE": [1.0, 0.8, 0.7]}}, "backward": {"rev-vdW-DF2_zero_point_change_to_the_top_eV": -0.03, "rev-vdW-DF2_prefactor_over_the_top_at_300_°C_per_s": "8.0e+12", "log10_rate_constant_per_s": {"rev-vdW-DF2": [5.0, 6.4, 7.4], "r²SCAN+rVV10": [3.5, 5.2, 6.4], "optB88-vdW": [4.3, 5.8, 6.9], "RPBE": [5.1, 6.5, 7.5], "range": [1.6, 1.3, 1.1], "range_without_RPBE": [1.5, 1.2, 1.0]}}}, "in_rev-vdW-DF2": {"apart": {"CH3CH2CH2C*": "C to 1 Ni and 2 Si", "CH3CH2CHC*": "C to 1 Ni and 2 Si; C to 1 Ni", "H*": "H to 1 Si"}, "along_the_path": {"before": {"eV_against_the_top_on_the_structures_mesh": -0.54, "parting_C2–H3_Å": 1.11, "bonded": "C to 1 Ni and 2 Si"}, "top": {"eV_against_the_top_on_the_structures_mesh": 0.0, "parting_C2–H3_Å": 1.53, "bonded": "C to 1 Ni and 2 Si; C to 1 Ni; H to 1 Ni"}, "after": {"eV_against_the_top_on_the_structures_mesh": -0.19, "parting_C2–H3_Å": 2.21, "bonded": "C to 1 Ni and 2 Si; C to 1 Ni; H to 2 Ni"}}, "at_the_top": {"bonds_to_the_slab_Å": {"C1–Si(s)": [1.88, 1.91], "C1–Ni(s)": [2.17], "C2–Ni(s)": [2.18], "H3–Ni(s)": [1.62]}, "own_bonds_Å": {"C1–C2": 1.45, "C2–C5": 1.52, "C5–C8": 1.53}, "bader_charge_e": -1.44, "bader_charges_e": {"C1": -1.41, "C2": -0.08, "C5": 0.06, "C8": 0.03}, "work_function_eV": {"clean": 5.01, "with_it": 4.46}, "d_band_centre_of_the_bonded_atoms_when_clean_eV": -1.77, "largest_move_of_a_slab_atom_Å": 0.17, "wavenumbers_cm-1": "859i 51 87 129 221 236 263 362 460 513 664 677 770 871 1005 1038 1079 1106 1187 1233 1277 1336 1366 1413 1443 1447 1492 2901 2925 2934 2954 2996 3016", "structure_Å": "C1 0.00 0.00 0.93; C2 0.87 0.62 1.90; H3 1.91 1.46 1.16; H4 0.50 1.59 2.27; C5 1.56 -0.17 3.00; H6 0.79 -0.38 3.77; H7 1.89 -1.15 2.62; C8 2.73 0.56 3.65; H9 2.43 1.56 4.00; H10 3.11 0.01 4.52; H11 3.57 0.69 2.95; Si(s) 0.47 -1.61 0.08; Si(s) -1.40 0.94 0.03; Ni(s) 1.97 0.28 0.06"}}, "run_times": ["a search for a fragment's poses with the learned potential PET-MAD (91 atoms): 755 s on 16 vCPUs (Intel Xeon).", "a search for a step's saddles with the learned potential PET-MAD (91 atoms): 1,121 s on 16 vCPUs (AMD EPYC).", "rev-vdW-DF2 search for a saddle and its ends in our DFT code, with the learned potential PET-MAD choosing the steps (91 atoms): 966 s on 16 vCPUs (AMD EPYC).", "rev-vdW-DF2 relaxation of a slab in our DFT code (80 atoms): 40 s on 16 vCPUs (Intel Xeon).", "rev-vdW-DF2 single point on a slab in our DFT code, with a search for lower electronic states, 3 runs (80 to 91 atoms): 38 to 545 s each on 16 vCPUs (Intel Xeon).", "r²SCAN+rVV10 single point on a slab in our DFT code, with a search for lower electronic states, 2 runs (80 to 91 atoms): 469 to 477 s each on 16 vCPUs (Intel Xeon).", "optB88-vdW single point on a slab in our DFT code, with a search for lower electronic states, 2 runs (80 to 91 atoms): 35 to 151 s each on 16 vCPUs (AMD EPYC, Intel Xeon).", "RPBE single point on a slab in our DFT code, with a search for lower electronic states, 2 runs (80 to 91 atoms): 28 to 188 s each on 16 vCPUs (AMD EPYC, Intel Xeon).", "searches for saddles and their ends with a learned potential, and not DFT (91 atoms): 18 s on one shared H100.", "rev-vdW-DF2 force constants of an adsorbate by finite differences in our DFT code, 2 runs (91 atoms): 1,080 to 1,697 s each on 16 vCPUs (Intel Xeon)."]}